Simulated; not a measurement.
{"formula": "C26H22Cu3N8O10", "space_group": "P-1", "property": "electric field gradients and quadrupole couplings", "method": {"name": "r²SCAN+rVV10", "program": "dft", "known_error": "In our tests on 74 crystals, none a known magnet or with a U, 83 quadrupole couplings lay typically 10% from the measured ones, but small ones can be far off, and in four salts with nearly degenerate d orbitals Fe's Mössbauer splittings were mostly 1.6 to 3 times too large."}, "notes": ["The gradients are for atoms at rest. Vzz is the tensor's principal value of largest size. A coupling is the size of eQVzz/h, for the isotope's tabulated quadrupole moment Q (Stone, IAEA, INDC(NDS)-0833, 2021). A site's number counts its element's sites in the structure's order.", "The gradients are those of the magnetic state, whose order, uneven filling of the orbitals or slight distortion can give a site a gradient or an asymmetry that the structure's symmetry forbids. Where it makes a site's atoms differ, the largest is given. An NQR line leaves out the hyperfine field of that order, which would split it.", "Our tests had no ²H, and no ¹⁴N in a molecule. Where water or a CH₃, NH₃ or NH₄ group turns, a measured coupling is an average, and can be far smaller.", "The remaining notes are on the crystal's structure and ground state.", "r²SCAN binds monovalent Cu in oxides too weakly against divalent Cu and the metal, by about 0.1 eV for each Cu atom in our test against measurement. So it makes Cu₂O unstable against CuO and Cu, though the real one is stable.", "Without a U, the gap in r²SCAN+rVV10 of a compound with moments on an open d shell can be several times too narrow.", "r²SCAN+rVV10 can choose the wrong magnetic order, or give one to a crystal that really has none."], "caution": "Some of these results are doubtful; see the notes after them.", "structure": {"cell": {"a": 7.758, "b": 9.611, "c": 10.198, "alpha": 107.8, "beta": 110.1, "gamma": 95.16}, "sites": [["Cu", "1a", 0, 0, 0], ["Cu", "2i", 0.1038, 0.7423, 0.3485], ["C", "2i", 0.0227, 0.3599, 0.4523], ["C", "2i", 0.0842, 0.4662, 0.4037], ["C", "2i", 0.1273, 0.4249, 0.9708], ["C", "2i", 0.168, 0.5301, 0.1103], ["C", "2i", 0.186, 0.0955, 0.7552], ["C", "2i", 0.2858, 0.8139, 0.0244], ["C", "2i", 0.3189, 0.2135, 0.1986], ["C", "2i", 0.3348, 0.0406, 0.4619], ["C", "2i", 0.3833, 0.0688, 0.1587], ["C", "2i", 0.3875, 0.0825, 0.82], ["C", "2i", 0.4309, 0.9415, 0.7854], ["C", "2i", 0.4672, 0.793, 0.0836], ["C", "2i", 0.502, 0.1451, 0.5278], ["O", "2i", 0.0656, 0.0106, 0.7665], ["O", "2i", 0.1421, 0.2026, 0.1322], ["O", "2i", 0.1565, 0.1928, 0.6936], ["O", "2i", 0.3751, 0.4906, 0.8073], ["O", "2i", 0.4332, 0.3302, 0.2908], ["N", "2i", 0.0411, 0.6062, 0.1409], ["N", "2i", 0.0612, 0.6075, 0.4499], ["N", "2i", 0.2449, 0.9484, 0.0642], ["N", "2i", 0.33, 0.8936, 0.4332], ["H", "2i", 0.0381, 0.2455, 0.4105], ["H", "2i", 0.1524, 0.4362, 0.3256], ["H", "2i", 0.1695, 0.7219, 0.9438], ["H", "2i", 0.2316, 0.3658, 0.948], ["H", "2i", 0.2002, 0.0713, 0.4283], ["H", "2i", 0.3056, 0.5533, 0.1984], ["H", "2i", 0.3089, 0.3883, 0.7436], ["H", "2i", 0.3235, 0.8408, 0.7128], ["H", "2i", 0.4163, 0.5381, 0.7485], ["H", "2i", 0.4914, 0.6805, 0.0519], ["H", "2i", 0.5024, 0.2625, 0.5467]], "relaxed_in": "r²SCAN+rVV10", "starting_structure": "a measured one from the Crystallography Open Database"}, "values": {"sites": {"Cu1": {"Vzz_1e21_V_per_m2": -7.71, "asymmetry": 0.57, "Vzz_axis": "at 89° to its shortest bond (to N)", "isotope": "63Cu", "quadrupole_coupling_size_MHz": 41.0, "highest_NQR_line_MHz": 21.6}, "Cu2": {"Vzz_1e21_V_per_m2": -1.25, "asymmetry": 0.4, "Vzz_axis": "at 42° to its shortest bond (to N)", "isotope": "63Cu", "quadrupole_coupling_size_MHz": 6.65, "highest_NQR_line_MHz": 3.41}, "C1": {"Vzz_1e21_V_per_m2": 2.8, "asymmetry": 0.93}, "C2": {"Vzz_1e21_V_per_m2": 3.0, "asymmetry": 0.91}, "C3": {"Vzz_1e21_V_per_m2": 3.0, "asymmetry": 0.86}, "C4": {"Vzz_1e21_V_per_m2": 2.74, "asymmetry": 0.9}, "C5": {"Vzz_1e21_V_per_m2": 3.4, "asymmetry": 0.22}, "C6": {"Vzz_1e21_V_per_m2": 3.05, "asymmetry": 0.88}, "C7": {"Vzz_1e21_V_per_m2": 3.4, "asymmetry": 0.35}, "C8": {"Vzz_1e21_V_per_m2": -3.02, "asymmetry": 0.99}, "C9": {"Vzz_1e21_V_per_m2": 2.4, "asymmetry": 0.95}, "C10": {"Vzz_1e21_V_per_m2": 3.72, "asymmetry": 0.11}, "C11": {"Vzz_1e21_V_per_m2": 3.23, "asymmetry": 0.08}, "C12": {"Vzz_1e21_V_per_m2": 3.29, "asymmetry": 0.2}, "C13": {"Vzz_1e21_V_per_m2": 2.52, "asymmetry": 0.99}, "O1": {"Vzz_1e21_V_per_m2": -13.9, "asymmetry": 0.27, "isotope": "17O", "quadrupole_coupling_size_MHz": 8.61, "highest_NQR_line_MHz": 2.55}, "O2": {"Vzz_1e21_V_per_m2": 9.92, "asymmetry": 0.81, "isotope": "17O", "quadrupole_coupling_size_MHz": 6.14, "highest_NQR_line_MHz": 1.68}, "O3": {"Vzz_1e21_V_per_m2": -10.7, "asymmetry": 0.85, "isotope": "17O", "quadrupole_coupling_size_MHz": 6.65, "highest_NQR_line_MHz": 1.8}, "O4": {"Vzz_1e21_V_per_m2": -14.4, "asymmetry": 0.85, "isotope": "17O", "quadrupole_coupling_size_MHz": 8.94, "highest_NQR_line_MHz": 2.43}, "O5": {"Vzz_1e21_V_per_m2": -14.1, "asymmetry": 0.28, "isotope": "17O", "quadrupole_coupling_size_MHz": 8.72, "highest_NQR_line_MHz": 2.58}, "N1": {"Vzz_1e21_V_per_m2": -7.42, "asymmetry": 0.37, "isotope": "14N", "quadrupole_coupling_size_MHz": 3.67, "highest_NQR_line_MHz": 3.09}, "N2": {"Vzz_1e21_V_per_m2": -7.15, "asymmetry": 0.37, "isotope": "14N", "quadrupole_coupling_size_MHz": 3.53, "highest_NQR_line_MHz": 2.98}, "N3": {"Vzz_1e21_V_per_m2": -5.9, "asymmetry": 0.13, "isotope": "14N", "quadrupole_coupling_size_MHz": 2.92, "highest_NQR_line_MHz": 2.28}, "N4": {"Vzz_1e21_V_per_m2": -6.75, "asymmetry": 0.33, "isotope": "14N", "quadrupole_coupling_size_MHz": 3.34, "highest_NQR_line_MHz": 2.78}, "H1": {"Vzz_1e21_V_per_m2": 2.74, "asymmetry": 0.08, "isotope": "2H", "quadrupole_coupling_size_MHz": 0.19, "highest_NQR_line_MHz": 0.146}, "H2": {"Vzz_1e21_V_per_m2": 2.72, "asymmetry": 0.09, "isotope": "2H", "quadrupole_coupling_size_MHz": 0.188, "highest_NQR_line_MHz": 0.145}, "H3": {"Vzz_1e21_V_per_m2": 2.81, "asymmetry": 0.05, "isotope": "2H", "quadrupole_coupling_size_MHz": 0.194, "highest_NQR_line_MHz": 0.148}, "H4": {"Vzz_1e21_V_per_m2": 2.9, "asymmetry": 0.07, "isotope": "2H", "quadrupole_coupling_size_MHz": 0.201, "highest_NQR_line_MHz": 0.154}, "H5": {"Vzz_1e21_V_per_m2": 2.77, "asymmetry": 0.1, "isotope": "2H", "quadrupole_coupling_size_MHz": 0.192, "highest_NQR_line_MHz": 0.148}, "H6": {"Vzz_1e21_V_per_m2": 2.81, "asymmetry": 0.08, "isotope": "2H", "quadrupole_coupling_size_MHz": 0.194, "highest_NQR_line_MHz": 0.149}, "H7": {"Vzz_1e21_V_per_m2": 3.92, "asymmetry": 0.11, "isotope": "2H", "quadrupole_coupling_size_MHz": 0.271, "highest_NQR_line_MHz": 0.211}, "H8": {"Vzz_1e21_V_per_m2": 2.86, "asymmetry": 0.04, "isotope": "2H", "quadrupole_coupling_size_MHz": 0.198, "highest_NQR_line_MHz": 0.15}, "H9": {"Vzz_1e21_V_per_m2": 3.89, "asymmetry": 0.12, "isotope": "2H", "quadrupole_coupling_size_MHz": 0.269, "highest_NQR_line_MHz": 0.209}, "H10": {"Vzz_1e21_V_per_m2": 2.74, "asymmetry": 0.07, "isotope": "2H", "quadrupole_coupling_size_MHz": 0.19, "highest_NQR_line_MHz": 0.146}, "H11": {"Vzz_1e21_V_per_m2": 2.8, "asymmetry": 0.09, "isotope": "2H", "quadrupole_coupling_size_MHz": 0.194, "highest_NQR_line_MHz": 0.15}}}, "ground_state": {"method": "r²SCAN+rVV10", "program": "dft", "energy_above_hull_meV_per_atom": 229, "magnetic_order": "ferromagnetic", "kind_of_order_is_decided_in_this_method": false}, "notes_on_the_results": {"notes": ["By Löwdin's projections, Cu1's d orbitals hold 9.29 electrons, and dxy + dx²−y² − (dxz + dyz)/2 − dz² is −0.57, with z along the axis of Vzz; Cu2's d orbitals hold 9.63 electrons, and dxy + dx²−y² − (dxz + dyz)/2 − dz² is −0.08, with z along the axis of Vzz. These counts move charge from anions to cations, so they compare only between sites with like neighbours, and to about 0.03 electron. A positive imbalance makes Vzz more positive, but uneven p orbitals, which aren't counted, often outweigh it.", "Where the asymmetry is near 1, Vzz's sign and axis say little.", "The remaining notes are on the crystal's structure and ground state.", "Its volume ends 6% smaller than in the measured structure from which it began.", "The magnetic order is undecided, since the lowest states are too close to rank with confidence. The spins lie 7.8 Å or more apart and hardly couple, so they would be paramagnetic at all but the lowest temperatures."]}, "run_times": {"this_property": ["r²SCAN+rVV10 single point with electric field gradients (69 atoms, 96 k-points, spin-polarised): 2.7 min on 16 vCPUs (AMD EPYC).", "r²SCAN+rVV10 single point (69 atoms, 96 k-points, spin-polarised): 3.8 min on 16 vCPUs (AMD EPYC).", "Together these used 1.7 vCPU-hours."]}}